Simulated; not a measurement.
{"formula": "YSc5Ga3", "space_group": "P6_3/mcm", "property": "relaxed structure and formation energy", "method": {"name": "r²SCAN", "program": "dft", "known_error": "On alloys and other crystals with few anions or none in our tests, it missed measured formation enthalpies by 0.05 eV per atom and volumes by 1.5% on average. Its competing phases and elements may have used any of our builds. Put on one zero, their energies agreed within 0.13 meV per atom in nine of ten, but about one magnetic run in fifty ended in another state."}, "notes": ["A learned potential took the relaxation's first steps, and DFT finished it. No distortion of lower symmetry was looked for, except any that an order of spins or orbitals brings, so the crystal may be unstable against one.", "The hull is built from a list of measured and predicted phases of these elements, in the same method. Most of those were relaxed by a learned potential and then loosely by DFT, which in a few left the potential's cell as it was.", "In our tests the cohesive energies of 22 transition metals missed by 0.4 eV per atom on average, and a compound carries its elements' errors in proportion.", "The states at the Fermi level are averaged over about 0.1 eV.", "A label such as Sc1 counts that element's sites, in the structure's order.", "The formation energy is relative to hcp Y (ferromagnetic in r²SCAN, unlike the real metal; the moments lower that metal by about 40 meV per Y atom), hcp Sc (ferromagnetic in r²SCAN, unlike the real metal; the moments lower that metal by about 40 meV per Sc atom) and α-Ga.", "Our list of phases has no other structure of this formula, so none was compared."], "caution": "Some of these results are doubtful; see the notes after them.", "values": {"formation_energy_eV_per_atom": -0.511, "energy_above_hull_meV_per_atom": 44, "cohesive_energy_eV_per_atom": 4.15, "band_gap_eV": 0.0, "states_at_fermi_level_per_eV_per_atom": 0.85, "unenhanced_sommerfeld_coefficient_mJ_per_K2_per_mol_of_atoms": 2.0, "density_g_per_cm3": 4.54, "volume_Å3_per_atom": 21.24, "magnetic_order": "ferromagnetic", "kind_of_order_is_decided_in_this_method": true, "net_moment_μB_per_formula_unit": 2.57, "dimensions_of_bonding": 3, "is_polar": false, "nearest_neighbours_Å": {"Sc–Ga": 2.74, "Sc–Sc": 3.13, "Y–Y": 3.13}, "neighbours": {"Y": "2 Y at 3.13 Å, 6 Ga at 3.21 Å and 6 Sc at 3.26 Å", "Sc1": "8 Sc (2 at 3.13 and 6 at 3.18 Å) and 6 Ga at 3.21 Å", "Sc2": "5 Ga (1 at 2.74, 2 at 2.83 and 2 at 3.13 Å), 4 Sc at 3.18 Å and 2 Y at 3.26 Å", "Ga": "9 Sc at 2.74 to 3.21 Å and 2 Y at 3.21 Å"}, "lowest_mixture_of_other_formulas": [{"formula": "Sc2Ga", "space_group": "P6_3/mmc", "share_of_atoms": 0.667, "formation_energy_eV_per_atom": -0.543, "structure_is_by_analogy": true}, {"formula": "YScGa", "space_group": "Pnma", "share_of_atoms": 0.333, "formation_energy_eV_per_atom": -0.575, "structure_is_by_analogy": true}], "energy_above_that_mixture_meV_per_atom": 44}, "structure": {"cell": {"a": 8.398, "c": 6.261}, "sites": [["Y", "2b", 0, 0, 0], ["Sc", "4d", "1/3", "2/3", 0], ["Sc", "6g", 0.3401, 0, 0.25], ["Ga", "6g", 0.6668, 0, 0.25]], "relaxed_in": "r²SCAN", "before_relaxation": {"source": "a calculated one from the Alexandria database", "space_group": "P6_3/mcm", "cell": {"a": 8.447, "c": 6.232}, "sites": [["Y", "2b", 0, 0, 0], ["Sc", "4d", "1/3", "2/3", 0], ["Sc", "6g", 0.3395, 0, 0.25], ["Ga", "6g", 0.6661, 0, 0.25]]}}, "notes_on_the_results": {"notes": ["The relaxed crystal is itself among the listed phases, one from Alexandria.", "DFT often gives a metal weak moments that the real one lacks, so this one's may not be real."]}, "run_times": {"relaxation_and_ground_state": ["The learned potential PET-MAD, first guess at the structure, which DFT may not use (18 atoms): 11 s on 4 vCPUs (AMD EPYC).", "r²SCAN single point, 2 runs (18 atoms): 17 s (150 k-points, light settings) and 28 s (36 k-points, spin-polarised) on 4 vCPUs (AMD EPYC).", "r²SCAN single point, 11 runs (18 atoms, spin-polarised): from 12 s (150 k-points, light settings) to 2.3 min (288 k-points) on 16 vCPUs (AMD EPYC), summing to 5.7 min.", "r²SCAN relaxation (18 atoms, 150 k-points, spin-polarised, 5 steps): 21 s on 16 vCPUs (AMD EPYC).", "r²SCAN single point (18 atoms, 150 k-points, spin-polarised, light settings): 68 s on 16 vCPUs (AMD EPYC).", "r²SCAN relaxation (18 atoms, 150 k-points, spin-polarised, 4 steps): 1.7 min on 16 vCPUs (AMD EPYC).", "r²SCAN single point with band energies (18 atoms, 288 k-points, bands at 78 k-points, spin-polarised): 41 s on 16 vCPUs (AMD EPYC).", "Together these used 2.6 vCPU-hours."]}}